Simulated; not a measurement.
{"formula": "YIn3S6", "space_group": "P2_1/m", "property": "lattice thermal conductivity", "of": {"temperature_K": 600}, "method": {"name": "the phonons' Boltzmann equation with three-phonon, four-phonon and isotope scattering, and wave-like tunnelling between branches, on forces from r²SCAN", "program": "The DFT code, phono3py 4.13 and FourPhonon 1.3, with our own scripts for the force constants", "known_error": "In our test of r²SCAN near 300 K on 7 crystals with such strongly damped phonons, it was typically a factor of 1.4 from the measured value, and mostly too low."}, "notes": ["The crystal is taken as perfectly ordered, and any mixing of its elements on one kind of site, as in a solid solution, would usually lower the conductivity, and greatly if their masses differ widely.", "The conductivity is a mean over directions, for the perfect lattice as it is at 0 K, whether or not that survives to this temperature.", "The force constants were fitted to the forces in 70 randomly displaced supercells, with Born charges found by perturbation theory with r²SCAN.", "The strongest bonds set the cubic forces' share, which says little of a loosely held atom.", "The carriers' medians are weighted by the heat that each mode carries, and that of the free path needn't be the product of the other two. These medians follow whichever modes still carry the heat, so more scattering can raise them.", "Branches are counted from the lowest at each wavevector.", "The phonons' mesh has 325 wavevectors, and a listed mode's share of the heat is that of all its equivalent wavevectors together. The modes nearest Γ also stand for the longer waves that the mesh misses, so their shares, and those of the lowest frequencies, depend on the mesh.", "Tunnelling between branches is in the conductivity, and is left out of the shares of the heat and of the medians.", "An element's sites are numbered in the order in which the structure lists them.", "Wavevectors q are in the reciprocal axes of the conventional cell.", "The remaining notes are on the crystal's structure and ground state.", "The gap in r²SCAN is typically 20 to 30% too narrow, by our tests."], "caution": "Some of these results are doubtful; see the notes after them.", "values": {"conductivity_W_per_m_K": 0.94, "conductivity_by_axis_W_per_m_K": {"a": 0.94, "b": 1.1, "c": 0.66}, "principal_conductivities_W_per_m_K": [0.65, 1.0, 1.1], "isotopically_pure_conductivity_W_per_m_K": 0.95, "conductivity_in_100_nm_grains_W_per_m_K": 0.85, "conductivity_by_axis_within_one_100_nm_grain_W_per_m_K": {"a": 0.84, "b": 1.1, "c": 0.58}, "frequency_below_which_heat_is_carried_in_100_nm_grains_cm-1": {"50%": 45, "90%": 146}, "percent_of_heat_by_the_lowest_three_branches_in_100_nm_grains": 56, "lattice_thermal_diffusivity_mm2_per_s": 0.51, "isochoric_heat_capacity_MJ_per_m3_K": 1.87, "heat_carriers": {"median_free_path_nm": 9.0, "median_speed_km_per_s": 2.2, "median_lifetime_ps": 4.0, "percent_of_heat_capacity_that_carries_half_the_heat": 0.52}, "frequency_below_which_heat_is_carried_cm-1": {"50%": 38, "90%": 127}, "percent_of_heat_by_frequency_cm-1": {"0 to 20": 11, "20 to 40": 42, "40 to 60": 17, "60 to 80": 9, "80 to 100": 7, "100 to 120": 4, "120 to 140": 2, "140 to 160": 2, "160 to 180": 2, "over 180": 5}, "percent_of_heat_by_branch": {"1": 16, "2": 26, "3": 21, "4": 3, "5": 2, "6": 4, "7 to 60": 28}, "modes_that_carry_the_most_heat": [{"branch": 3, "at": "q = (1/5, 0, 0)", "equivalent_wavevectors": 2, "frequency_cm-1": 35, "speed_km_per_s": 5.1, "lifetime_ps": 11, "percent_of_heat": 4.9}, {"branch": 3, "at": "q = (0, 0, 1/5)", "equivalent_wavevectors": 2, "frequency_cm-1": 29, "speed_km_per_s": 4.4, "lifetime_ps": 13, "percent_of_heat": 4.4}, {"branch": 3, "at": "q = (0, 1/13, 0)", "equivalent_wavevectors": 2, "frequency_cm-1": 35, "speed_km_per_s": 5.0, "lifetime_ps": 8.6, "percent_of_heat": 4.1}, {"branch": 2, "at": "q = (0, 1/13, 1/5)", "equivalent_wavevectors": 4, "frequency_cm-1": 26, "speed_km_per_s": 2.7, "lifetime_ps": 17, "percent_of_heat": 3.9}, {"branch": 2, "at": "q = (1/5, 1/13, 0)", "equivalent_wavevectors": 4, "frequency_cm-1": 26, "speed_km_per_s": 2.7, "lifetime_ps": 16, "percent_of_heat": 3.5}, {"branch": 1, "at": "q = (1/5, 0, 0)", "equivalent_wavevectors": 2, "frequency_cm-1": 17, "speed_km_per_s": 2.5, "lifetime_ps": 26, "percent_of_heat": 2.8}, {"branch": 3, "at": "q = (1/5, 0, −1/5)", "equivalent_wavevectors": 2, "frequency_cm-1": 33, "speed_km_per_s": 4.3, "lifetime_ps": 6.5, "percent_of_heat": 2.1}, {"branch": 2, "at": "q = (0, 0, 1/5)", "equivalent_wavevectors": 2, "frequency_cm-1": 16, "speed_km_per_s": 2.5, "lifetime_ps": 18, "percent_of_heat": 1.9}], "heat_capacity_weighted_anharmonic_linewidth_percent_of_frequency": 7.9, "cubic_forces_at_classical_thermal_displacements_percent_of_harmonic": 27, "four_phonon_percent_of_heat_carrying_phonons_scattering": 14, "tunnelling_percent_of_conductivity": 37}, "structure": {"cell": {"a": 10.85, "b": 3.852, "c": 11.221, "beta": 111.95}, "sites": [["Y", "2e", 0.2019, 0.25, 0.051], ["In", "2e", 0.334, 0.25, 0.4387], ["In", "2e", 0.5962, 0.25, 0.1692], ["In", "2e", 0.9824, 0.25, 0.7048], ["S", "2e", 0.1049, 0.25, 0.4515], ["S", "2e", 0.2396, 0.25, 0.7976], ["S", "2e", 0.5616, 0.25, 0.3961], ["S", "2e", 0.5895, 0.25, 0.9283], ["S", "2e", 0.7606, 0.25, 0.7449], ["S", "2e", 0.9631, 0.25, 0.101]], "relaxed_in": "r²SCAN", "starting_structure": "a calculated one from the Alexandria database"}, "ground_state": {"method": "r²SCAN", "program": "dft", "energy_above_hull_meV_per_atom": 34, "magnetic_order": "none"}, "notes_on_the_results": {"notes": ["The direction of the lowest principal value lies 7° from c.", "The conductivity would be 11% higher without four-phonon scattering, and unchanged in the relaxation-time approximation.", "Our own correction for the longest sound waves, which phono3py's mesh samples poorly, gives 11% of the conductivity.", "The grains' walls are taken to scatter every phonon. The conductivity in grains includes 0.35 W/(m K) of tunnelling, which was calculated again with the walls' scattering added to the modes' widths. The values by axis within one grain include tunnelling.", "Tunnelling isn't calculated again for the mean values without four-phonon scattering and with one isotope of each element, but is held at 0.35 W/(m K).", "By the fitted force constants, the lowest optical mode at Γ is 41 cm⁻¹, moving the atoms mostly along b, with 71% of its kinetic energy on In (37% on In3 and 29% on In2) and 22% on S; and the lowest mode of the waves that double the cell, at q = (0, 0, 1/2), is 29 cm⁻¹, moving the atoms mostly along b, with 46% of its kinetic energy on In (40% on In2), 32% on S and 22% on Y. Under 40 cm⁻¹ the fit can be off by tens of cm⁻¹, and can hide a weak instability. A mode can be low because its atoms are heavy, so these shares needn't show which atom is held most loosely.", "At 600 K its phonons are strongly damped. Heat then also shifts their frequencies, which is left out, and can change the value by a third or more.", "A separate calculation of its harmonic spectrum, by frozen waves, found no imaginary mode at its own wavevectors."]}, "run_times": {"this_property": ["Drawing of randomly displaced supercells: 1 s on 4 vCPUs (Intel Xeon).", "r²SCAN single point, 74 runs: from 8 s (60 atoms, 5 k-points) to 2.0 min (80 atoms, 18 k-points) on 16 vCPUs, summing to 32 min.", "r²SCAN DFPT permittivity and Born charges with their ground state (20 atoms, 40 k-points, further k-points of its own for the field's response): 29 s on 16 vCPUs (AMD EPYC).", "phono3py and FourPhonon, phonon Boltzmann transport with three-phonon scattering and randomly sampled four-phonon processes, after a fit of force constants to given forces (20 atoms, 325 three-phonon q-points): 12 min on 16 vCPUs (AMD EPYC).", "Together these used 12 vCPU-hours."]}}